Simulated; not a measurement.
{"formula": "Y2Ru3Al", "space_group": "R-3m", "property": "electric field gradients and quadrupole couplings", "method": {"name": "r²SCAN", "program": "dft", "known_error": "In our tests on 74 crystals, none a known magnet or with a U, 83 quadrupole couplings lay typically 10% from the measured ones, but small ones can be far off, and in four salts with nearly degenerate d orbitals Fe's Mössbauer splittings were mostly 1.6 to 3 times too large."}, "notes": ["The gradients are for atoms at rest. Vzz is the tensor's principal value of largest size. A coupling is the size of eQVzz/h, for the isotope's tabulated quadrupole moment Q (Stone, IAEA, INDC(NDS)-0833, 2021).", "The gradients are those of the magnetic state, whose order, uneven filling of the orbitals or slight distortion can give a site a gradient or an asymmetry that the structure's symmetry forbids. Where it makes a site's atoms differ, the largest is given. An NQR line leaves out the hyperfine field of that order, which would split it.", "The remaining notes are on the crystal's structure and ground state.", "r²SCAN can give a metal moments that are too large, or that the real one lacks, and can choose the wrong order."], "caution": "Some of these results are doubtful; see the notes after them.", "values": {"sites": {"Y": {"Vzz_1e21_V_per_m2": 0.0}, "Ru": {"Vzz_1e21_V_per_m2": -6.74, "asymmetry": 0.95, "isotope": "101Ru", "quadrupole_coupling_size_MHz": 74.9, "highest_NQR_line_MHz": 20.0}, "Al": {"Vzz_1e21_V_per_m2": -2.52, "asymmetry": 0.0, "Vzz_axis": "along c", "isotope": "27Al", "quadrupole_coupling_size_MHz": 8.93, "highest_NQR_line_MHz": 2.68}}}, "structure": {"cell": {"a": 5.43, "c": 12.693}, "sites": [["Y", "6c", 0, 0, 0.3756], ["Ru", "9d", 0.5, 0, 0.5], ["Al", "3a", 0, 0, 0]], "relaxed_in": "r²SCAN", "starting_structure": "a calculated one from the Alexandria database"}, "ground_state": {"method": "r²SCAN", "program": "dft", "energy_above_hull_meV_per_atom": 0, "magnetic_order": "ferromagnetic", "kind_of_order_is_decided_in_this_method": false}, "notes_on_the_results": {"notes": ["By Löwdin's projections, Al's p orbital along the axis of Vzz holds 0.85 electrons, and the two across it 0.77 each on average. These counts move charge from anions to cations, so they compare only between sites with like neighbours, and to about 0.03 electron. In our tests an imbalance of under 0.2 electron followed the gradient poorly.", "At Y, Vzz is under 0.005 in size, and is counted as zero.", "At Ru, a coarser mesh of k-points may change the gradient by up to a quarter, or by 0.04 × 10²¹ V/m² where it is small.", "Where the asymmetry is near 1, Vzz's sign and axis say little.", "The remaining notes are on the crystal's structure and ground state.", "The magnetic order is undecided, since the lowest states are too close to rank with confidence.", "The ground state leaves out spin–orbit coupling, which is strong on Ru, and can change or remove the moments, and with them the order and any gap."]}, "run_times": {"this_property": ["r²SCAN single point with electric field gradients, 2 runs (6 atoms, spin-polarised): 28 s (12×12×12 k-mesh) and 51 s (16×16×16 k-mesh) on 16 vCPUs (AMD EPYC).", "r²SCAN single point (6 atoms, 1,024 k-points, spin-polarised): 57 s on 4 vCPUs (AMD EPYC).", "Together these used 25 vCPU-minutes."]}}